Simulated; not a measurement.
{"formula": "BiSeBr", "space_group": "Pnma", "property": "large polarons", "method": {"name": "r²SCAN+rVV10, by Fröhlich's model and Feynman's solution of it, from the band masses, the Born charges and the vibrations at Γ, with the response to a field in r²SCAN", "program": "dft", "known_error": "In our tests on six simple semiconductors and halides, the electrons' coupling lay within 20% of the value that follows from measurements in five (listed by Devreese, arXiv:cond-mat/0004497) and was half of it in CuCl (whose measured phonon we took from memory), and holes, edges of d or f bands and compounds of Pb, Bi or Po weren't tested."}, "notes": ["Spin–orbit coupling is left out. Where an edge is made of the levels of Bi or Se or Br, other than s levels, it can change that carrier's mass severalfold, and the other values change with the mass.", "Masses are in electron masses, at the polar phonons' energy from each band edge, and α is the Fröhlich coupling. The model leaves out short-range forces, which can trap a carrier whatever its α.", "Here k is in the reciprocal vectors of the cell that is given.", "The remaining notes are on the crystal's structure and ground state.", "Without spin–orbit coupling, the gap in r²SCAN+rVV10 of a compound of Pb, Bi or Po can be far wider than the real one, as it is in PbTe and Bi₂Te₃.", "With spin–orbit coupling a gap in r²SCAN+rVV10 is usually too narrow, so it needn't be nearer the real one than the gap without."], "structure": {"cell": {"a": 8.295, "b": 4.114, "c": 10.473}, "sites": [["Bi", "4c", 0.1305, 0.25, 0.1336], ["Se", "4c", 0.3191, 0.25, 0.4513], ["Br", "4c", 0.0204, 0.25, 0.6863]], "relaxed_in": "r²SCAN+rVV10", "starting_structure": "a calculated one from the Materials Project"}, "values": {"electron_frohlich_coupling": 1.58, "electron_polaron_binding_meV": 25, "electron_polaron_mass_m_e": 0.46, "hole_frohlich_coupling": 2.36, "hole_polaron_binding_meV": 38, "hole_polaron_mass_m_e": 1.4, "mean_longitudinal_polar_phonon_meV": 16}, "ground_state": {"method": "r²SCAN+rVV10", "program": "dft", "energy_above_hull_meV_per_atom": 0, "magnetic_order": "none"}, "notes_on_the_results": {"notes": ["ε∞ is 7.97 and ε₀ is 33.4, and 1/ε∞ − 1/ε₀, as a mean over directions, is 0.0896. The longitudinal polar modes that screen most lie between 10 and 24 meV.", "Electrons, at a point near k = (0.26, 0, 0.28): the conductivity mass is 0.33, and α uses ⟨√m⟩² = 0.35. Summed over the polar modes, α is 1.58, and with a mean phonon of 16 meV the length √(ħ/2mω) is 26.4 Å. The polaron is bound by 25.1 meV, and its mass is 0.46. By direction and band, the masses run from about 0.22 to 0.70 or more, so one mass stands for them only roughly. Another valley at Γ, 0.13 eV further from the gap, is left out.", "Holes, at a point near k = (0, 0.17, 0): the conductivity mass is 0.87, and α uses ⟨√m⟩² = 0.78. Summed over the polar modes, α is 2.36, and with a mean phonon of 16 meV the length √(ħ/2mω) is 17.7 Å. The polaron is bound by 38.1 meV, and its mass is 1.4. Another valley at a point near k = (0.44, 0, 0.01), 0.07 eV further from the gap, is left out.", "Each band within 0.12 eV of an edge is calculated out to 0.4 Å⁻¹ from it, and interpolated smoothly between the calculated directions. The conductivity mass is from the carriers' mean squared speed in those bands, by Boltzmann's weights. Their kT is set to two fifths of the phonons' energy, so that a parabolic band's current would be carried at that energy.", "For the coupling and the range of masses, a band is taken as a parabola in each direction, which understates α and the polaron's mass where it flattens further out. Where it doesn't reach the phonons' energy, the parabola is fitted where it comes nearest to that, and is rough. In the coupling, a split-off band counts by its Boltzmann factor at 300 K, or is left out if it's over 0.04 eV away and flat in some direction. A polaron's mass is the conductivity mass times the factor that Feynman's whole solution gives for the ellipsoid that best fits its band."]}, "run_times": {"this_property": ["r²SCAN+rVV10 finite-difference Γ-point phonons with their ground state (12 atoms, 40 k-points): 45 s on 16 vCPUs (AMD EPYC).", "r²SCAN DFPT permittivity and Born charges with their ground state (12 atoms, 40 k-points, further k-points of its own for the field's response): 27 s on 16 vCPUs (AMD EPYC).", "r²SCAN+rVV10 single point with band energies, 2 runs (12 atoms, 36 k-points): 12 s (bands at 99 k-points) and 14 s (bands at 197 k-points) on 16 vCPUs (AMD EPYC).", "r²SCAN+rVV10 single point with band energies, 7 runs (12 atoms, 36 k-points): from 11 s (bands at 1 k-point) to 13 s (bands at 5 k-points) on 4 vCPUs (AMD EPYC), summing to 83 s.", "r²SCAN+rVV10 single point with band energies, 3 runs (12 atoms, 36 k-points): from 11 s (bands at 7 k-points) to 25 s (bands at 10 k-points) on 4 vCPUs (Intel Xeon), summing to 53 s.", "Together these used 35 vCPU-minutes."]}}